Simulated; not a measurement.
{"formula": "TlH2PO4", "space_group": "P2_1/c", "property": "Seebeck coefficient against doping and temperature", "of": {"carriers": "holes"}, "method": {"name": "Boltzmann equation at a constant relaxation time, on HSE06's bands with spin–orbit coupling, as our own script fitted them to its levels and r²SCAN's", "program": "The DFT code and BoltzTraP2 26.3.1", "known_error": "In our only tests with gaps over 1 eV in r²SCAN, on three oxides and TiCoSb, whose gaps reach 2.2 eV, it fell short of all 14 measured coefficients, typically by a third. Our checks add no k-points between the lines that a note describes, so a value can occasionally be off by several times what they show, above all where many bands cross near an edge, as in a supercell."}, "notes": ["Each mass is that of one parabolic band with as many holes and the same conductivity or Seebeck coefficient.", "The values without an axis are for grains of all orientations side by side. In so low a symmetry the axes are the conductivity's principal ones, which are found anew at each doping and temperature.", "While one sign of carrier conducts, the coefficient depends on how the relaxation time changes with energy, and not on its length. The second set of values has scattering in proportion to the density of states, which in doped crystals missed measurements by more, nearly always falling short, and sometimes had the wrong sign.", "Doping only moves the Fermi level in the static crystal's bands, which is crude at 10²¹ per cm³. Phonon drag and polarons are left out, and whether the crystal can be so doped or so heated isn't calculated.", "The remaining notes are on the crystal's structure and ground state.", "The gap in r²SCAN is typically 20 to 30% too narrow, by our tests.", "With spin–orbit coupling a gap in r²SCAN is usually too narrow, so it needn't be nearer the real one than the gap without."], "caution": "Some of these results are doubtful; see the notes after them.", "values": {"net_doping_per_cm3": [1e+18, 1e+19, 1e+20, 1e+21], "seebeck_coefficient_microvolt_per_K": {"300 K": [630, 432, 239, 90], "600 K": [727, 529, 333, 154], "900 K": [779, 580, 383, 193]}, "seebeck_coefficient_with_scattering_by_density_of_states_microvolt_per_K": {"300 K": [572, 374, 184, 56], "600 K": [669, 470, 275, 104], "900 K": [727, 528, 332, 149]}, "seebeck_coefficient_by_axis_microvolt_per_K": {"best conducting": {"300 K": [644, 447, 256, 105], "600 K": [744, 546, 349, 164], "900 K": [789, 590, 393, 199]}, "second": {"300 K": [632, 434, 241, 87], "600 K": [725, 527, 331, 150], "900 K": [775, 576, 379, 188]}, "third": {"300 K": [600, 402, 206, 41], "600 K": [684, 486, 290, 121], "900 K": [754, 556, 360, 184]}}, "conductivity_over_relaxation_time_1e18_per_ohm_m_s": {"300 K": [0.013, 0.13, 1.3, 9.7], "600 K": [0.01, 0.1, 1.0, 8.9], "900 K": [0.0086, 0.086, 0.86, 7.9]}, "conductivity_over_relaxation_time_by_axis_1e18_per_ohm_m_s": {"best conducting": {"300 K": [0.016, 0.16, 1.5, 14], "600 K": [0.014, 0.14, 1.4, 14], "900 K": [0.013, 0.13, 1.3, 12]}, "second": {"300 K": [0.014, 0.14, 1.4, 11], "600 K": [0.011, 0.11, 1.1, 9.7], "900 K": [0.0094, 0.093, 0.92, 8.4]}, "third": {"300 K": [0.0091, 0.09, 0.84, 4.0], "600 K": [0.0052, 0.052, 0.5, 3.4], "900 K": [0.0037, 0.037, 0.36, 3.0]}}, "fermi_level_below_the_valence_band_top_eV": {"300 K": [-0.13, -0.07, 0.0, 0.1], "600 K": [-0.32, -0.2, -0.07, 0.07], "900 K": [-0.53, -0.35, -0.17, 0.03]}, "conductivity_mass_in_electron_masses": {"300 K": [2.2, 2.2, 2.3, 2.9], "600 K": [2.7, 2.7, 2.8, 3.2], "900 K": [3.3, 3.3, 3.3, 3.6]}, "seebeck_mass_in_electron_masses": {"300 K": [2.9, 2.9, 2.9, 3.2], "600 K": [3.1, 3.1, 3.1, 3.2], "900 K": [3.0, 3.0, 3.0, 3.0]}, "highest_power_factor_over_relaxation_time_1e10_W_per_m_K2_s": {"300 K": 8.6, "600 K": 21, "900 K": 29}, "doping_at_that_power_factor_per_cm3": {"300 K": 3e+20, "600 K": 1e+21, "900 K": 1e+21}, "seebeck_coefficient_at_that_power_factor_microvolt_per_K": {"300 K": 149, "600 K": 154, "900 K": 193}, "gap_of_these_bands_eV": 5.28}, "structure": {"cell": {"a": 6.49, "b": 4.51, "c": 14.058, "beta": 92.95}, "sites": [["Tl", "4e", 0.231, 0.0166, 0.3712], ["H", "2a", 0, 0, 0], ["H", "2b", 0.5, 0, 0], ["H", "4e", 0.2634, 0.5264, 0.1827], ["P", "4e", 0.2642, 0.5155, 0.6207], ["O", "4e", 0.1182, 0.6589, 0.5438], ["O", "4e", 0.162, 0.2275, 0.1761], ["O", "4e", 0.3341, 0.7287, 0.192], ["O", "4e", 0.4599, 0.102, 0.0755]], "relaxed_in": "r²SCAN", "starting_structure": "a calculated one from the Materials Project"}, "ground_state": {"method": "r²SCAN", "program": "dft", "energy_above_hull_meV_per_atom": 6, "magnetic_order": "none"}, "notes_on_the_results": {"notes": ["The bands are r²SCAN's, corrected by a fit to HSE06's own levels at 36 k-points. Near the edges the fit misses a point that is left out of it by about 5 meV, on average.", "The bands have a gap of 5.28 eV, against a gap of 4.46 eV in r²SCAN with spin–orbit coupling.", "The sums count the calculated bands' states within 1.2 eV of the band edges, with BoltzTraP2's limit on the Fermi function's argument (fd._FD_XMAX) set to 60. For the second set, our script finds the mean squared velocity at each energy in bins of 0.005 meV, on up to eight randomly shifted k-meshes.", "BoltzTraP2 interpolated the bands from 812 k-points that symmetry leaves distinct, and misses further points near the edges by about 1 meV. The crystal's lattice planes lie up to 14.0 Å apart, so each k-point near a band edge was put on a line of 16 across the zone, at right angles to those planes. As a check, the sums were repeated with lines of half as many, and with a Fourier series that is smoother from one line to the next, each time with other random shifts. That changes the given tables of Seebeck coefficients and conductivities by 3% or less, with a coefficient's size taken as at least 86 μV/K and at most 500.", "The highest power factor is sought among the dopings of 10¹⁷ to 10²¹ per cm³ that give the coefficient the carriers' own sign, and leave the Fermi level within 0.5 eV of the gap. At 600 and 900 K it is still rising at one of those limits.", "The remaining notes are on the crystal's structure and ground state.", "The crystal lies 6 meV per atom above another structure of this formula, a measured one (COD 2103432) in space group P-1."]}, "run_times": {"this_property": ["r²SCAN+SOC single point with band energies, 6 runs (32 atoms, 24 k-points): from 17 s (bands at 6 k-points) to 96 s (bands at 79 k-points) on 16 vCPUs, summing to 4.5 min.", "Gaussian-process model of a hybrid's correction to the bands, 3 runs: 2 s each on 4 vCPUs (AMD EPYC), summing to 6 s.", "HSE06+SOC single point with band energies, 3 runs (32 atoms, 12 k-points, light settings): from 2.7 min (bands at 12 k-points) to 4.9 min (bands at 9 k-points) on 32 vCPUs (Intel Xeon), summing to 10 min.", "r²SCAN+SOC single point with band energies, 7 runs (32 atoms, 24 k-points): from 2.2 min to 3.3 min (both of those: bands at 86 k-points) on 16 vCPUs (Intel Xeon), summing to 19 min.", "BoltzTraP2, band interpolation and Boltzmann transport, 3 runs (32 atoms, 14 bands): from 21 s (412 irreducible k-points) to 33 s (812 irreducible k-points) on 4 vCPUs (AMD EPYC), summing to 78 s.", "Together these used 12 vCPU-hours."]}}